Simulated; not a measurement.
{"material": "β-Al₁.₅Ga₀.₅O₃/β-Al₀.₅Ga₁.₅O₃ on β-Al₀.₂₅Ga₁.₇₅O₃(010)", "family": "junctions of β-Ga₂O₃'s alloys", "design": {"substrate": "beta-Al0.25Ga1.75O3", "face": "010", "first": "beta-Al1.5Ga0.5O3", "second": "beta-Al0.5Ga1.5O3"}, "junction": "β-Al₁.₅Ga₀.₅O₃/β-Al₀.₅Ga₁.₅O₃ on β-Al₀.₂₅Ga₁.₇₅O₃(010)", "structure": "β-gallia", "substrate": "β-Al₀.₂₅Ga₁.₇₅O₃", "face": "(010)", "method": {"program": "dft", "version": "0.2.0 for most permittivities and relaxations of superlattices", "settings": "PAW at 520 eV. Each layer is relaxed in r²SCAN as a strained bulk crystal. Its band edges are those of a dielectric-dependent hybrid, which is PBE0 with its share of exact exchange set once to the inverse of the layer's electronic permittivity in r²SCAN. r²SCAN adds the shifts from a finer k-mesh and from spin–orbit coupling. The potentials at the atoms of an r²SCAN superlattice line up the two layers, whose middles are held while the interfaces relax, and the barriers are the mean of its two interfaces'."}, "check_against_measurements": {"summary": "The barrier for electrons was compared with 10 measured junctions of β-(Al,Ga)₂O₃ on β-Ga₂O₃ (Bhuiyan et al., 2020, 2021 and 2023; Wakabayashi et al., 2018), each a valence offset from photoemission plus measured gaps, with up to 52% Al, which was rounded to eighths. Its mean error was 0.07 eV in a value and 0.12 eV in a change between two junctions, but nine of the ten come from one laboratory and are uncertain by 0.15 to 0.2 eV, and four are on (100), which isn't offered here since its calculated value depends by up to 0.2 eV on where the alloy's cell is cut. The barrier for holes, on which the type of alignment rests, failed its check, and the face's effect, alloys with In or more Al, other substrates and the gaps are unchecked.", "properties": {"barrier for electrons": {"bar": "met", "least_change_taken_as_resolved": "0.2 eV"}}, "failed": {"barrier for holes": "an error in a change of 0.133 eV, against a bar of 0.06 and 0.125 for predicting no change"}}, "warnings": "An alloy is one small ordered cell, the interfaces are undoped, and the atoms don't vibrate. Whether a layer could be grown, or would relax its strain, separate or take another structure, is untested.", "definitions": "The barrier for electrons is the second layer's conduction edge less the first's, and that for holes is the first's valence edge less the second's. Of the four methods, the last is the result, and the only one that the check against measurements speaks of. The substrate only sets the lattice in the plane. Strain is positive under tension, against a lattice that in an alloy is interpolated linearly between calculated ones.", "barriers_from_the_first_layer_into_the_second_eV": {"r²SCAN": {"electrons": -0.913, "holes": 0.088}, "HSE06": {"electrons": -0.862, "holes": 0.042}, "dielectric-dependent hybrid": {"electrons": -0.993, "holes": -0.199}, "that hybrid with spin–orbit coupling": {"electrons": -0.993, "holes": -0.199}}, "calculated_alignment": "straddling (type I)", "layers": [{"material": "β-Al₁.₅Ga₀.₅O₃", "is_an_ordered_model_of_an_alloy": true, "strains_along_the_cell_vectors_in_the_plane_percent": [2.08, 2.34], "principal_strains_in_the_plane_percent": [2.05, 2.44], "strain_along_the_growth_percent": -1.37, "mean_bonds_A": {"Al–O": 1.946, "Al–O in tetrahedra": 1.787, "Ga–O in tetrahedra": 1.853}, "electronic_permittivity_r2scan": 3.18, "share_of_exact_exchange": 0.314, "orbitals_of_the_edges_r2scan": {"valence": {"O 2p": 0.979, "Al 3p": 0.01}, "conduction": {"O 2s": 0.286, "O 2p": 0.089, "Al 3s": 0.258, "Al 3p": 0.017, "Ga 4s": 0.337, "Ga 4p": 0.013}}, "gap_eV": {"r²SCAN": 4.162, "HSE06": 5.287, "dielectric-dependent hybrid": 6.705, "that hybrid with spin–orbit coupling": 6.705}, "structure_before_relaxing_A": {"symbols": ["O", "O", "O", "O", "O", "O", "O", "O", "O", "O", "O", "O", "Al", "Al", "Al", "Al", "Al", "Al", "Ga", "Ga"], "cell": [[5.785, 0.0, 0.0], [-2.9179, 11.843862, 0.0], [0.0, 0.0, 2.90308]], "positions": [[0.154896, 1.954237, 0.0], [2.752158, 2.048988, 0.0], [0.039466, 5.874555, 0.0], [2.827633, 5.969306, 0.0], [0.114941, 9.794874, 0.0], [2.712203, 9.889625, 0.0], [4.286583, 0.047375, 1.45154], [1.573892, 3.872943, 1.45154], [4.171153, 3.967694, 1.45154], [-1.304054, 7.876168, 1.45154], [1.293208, 7.970919, 1.45154], [-1.419484, 11.796486, 1.45154], [2.976424, 4.026913, 0.0], [-0.109324, 7.816949, 0.0], [1.349626, 1.895018, 1.45154], [1.517474, 9.948844, 1.45154], [4.336464, 1.065948, 0.0], [-1.469364, 10.777914, 0.0], [-0.010414, 4.855983, 1.45154], [2.877514, 6.987878, 1.45154]]}, "structure_after_relaxing_A": {"symbols": ["O", "O", "O", "O", "O", "O", "O", "O", "O", "O", "O", "O", "Al", "Al", "Al", "Al", "Al", "Al", "Ga", "Ga"], "cell": [[5.785, 0.0, 0.0], [-2.9179, 11.843862, 0.0], [0.0, 0.0, 2.901603]], "positions": [[0.175002, 1.84251, 0.0], [2.777699, 2.022814, 0.0], [0.048805, 5.952082, -0.0], [2.818295, 5.89178, 0.0], [0.089401, 9.821048, -0.0], [2.692097, 10.001352, -0.0], [4.277835, 0.074882, 1.450801], [1.574826, 3.801081, 1.450801], [4.132755, 3.970047, 1.450801], [-1.265655, 7.873815, 1.450801], [1.292273, 8.04278, 1.450801], [-1.410736, 11.768979, 1.450801], [2.936151, 3.99845, 0.0], [-0.069051, 7.845412, -0.0], [1.380597, 1.820543, 1.450801], [1.486503, 10.023319, 1.450801], [4.346785, 1.074094, -0.0], [-1.479686, 10.769768, 0.0], [-0.017285, 4.833594, 1.450801], [2.884384, 7.010268, 1.450801]]}}, {"material": "β-Al₀.₅Ga₁.₅O₃", "is_an_ordered_model_of_an_alloy": true, "strains_along_the_cell_vectors_in_the_plane_percent": [0.42, 0.46], "principal_strains_in_the_plane_percent": [0.41, 0.48], "strain_along_the_growth_percent": -0.6, "mean_bonds_A": {"Al–O": 1.942, "Ga–O": 1.991, "Ga–O in tetrahedra": 1.845}, "electronic_permittivity_r2scan": 3.56, "share_of_exact_exchange": 0.281, "orbitals_of_the_edges_r2scan": {"valence": {"O 2p": 0.984, "Ga 4p": 0.006, "Ga 3d": 0.006}, "conduction": {"O 2s": 0.305, "O 2p": 0.046, "Al 3s": 0.074, "Ga 4s": 0.559, "Ga 4p": 0.014}}, "gap_eV": {"r²SCAN": 3.337, "HSE06": 4.467, "dielectric-dependent hybrid": 5.512, "that hybrid with spin–orbit coupling": 5.513}, "structure_before_relaxing_A": {"symbols": ["O", "O", "O", "O", "O", "O", "O", "O", "O", "O", "O", "O", "Al", "Al", "Ga", "Ga", "Ga", "Ga", "Ga", "Ga"], "cell": [[5.785, 0.0, 0.0], [-2.9179, 11.843862, 0.0], [0.0, 0.0, 2.998993]], "positions": [[0.154896, 1.954237, 0.0], [2.752158, 2.048988, 0.0], [0.039466, 5.874555, 0.0], [2.827633, 5.969306, 0.0], [0.114941, 9.794874, 0.0], [2.712203, 9.889625, 0.0], [4.286583, 0.047375, 1.499496], [1.573892, 3.872943, 1.499496], [4.171153, 3.967694, 1.499496], [-1.304054, 7.876168, 1.499496], [1.293208, 7.970919, 1.499496], [-1.419484, 11.796486, 1.499496], [2.976424, 4.026913, 0.0], [-0.109324, 7.816949, 0.0], [1.349626, 1.895018, 1.499496], [1.517474, 9.948844, 1.499496], [4.336464, 1.065948, 0.0], [-1.469364, 10.777914, 0.0], [-0.010414, 4.855983, 1.499496], [2.877514, 6.987878, 1.499496]]}, "structure_after_relaxing_A": {"symbols": ["O", "O", "O", "O", "O", "O", "O", "O", "O", "O", "O", "O", "Al", "Al", "Ga", "Ga", "Ga", "Ga", "Ga", "Ga"], "cell": [[5.785, 0.0, 0.0], [-2.9179, 11.843862, 0.0], [0.0, 0.0, 2.989032]], "positions": [[0.152193, 1.979508, 0.0], [2.778558, 2.12522, 0.0], [0.030996, 5.92335, 0.0], [2.836104, 5.920512, 0.0], [0.088542, 9.718642, 0.0], [2.714907, 9.864354, 0.0], [4.281915, 0.030832, 1.494516], [1.605252, 3.912021, 1.494516], [4.128713, 4.018501, 1.494516], [-1.261614, 7.825361, 1.494516], [1.261847, 7.931841, 1.494516], [-1.414815, 11.81303, 1.494516], [2.965813, 4.067209, 0.0], [-0.098713, 7.776653, 0.0], [1.376151, 1.913917, 1.494516], [1.490949, 9.929945, 1.494516], [4.333985, 1.092987, 0.0], [-1.466885, 10.750875, 0.0], [-0.019395, 4.859191, 1.494516], [2.886494, 6.98467, 1.494516]]}}], "superlattice": {"thicknesses_A": {"β-Al₀.₅Ga₁.₅O₃": 10.5, "β-Al₁.₅Ga₀.₅O₃": 10.2}, "atoms_held": [2, 5, 9, 12, 16, 19, 22, 25, 29, 32, 36, 39, 44, 47, 50, 53, 58, 61, 64, 67, 71, 74, 78, 81, 85, 88, 93, 96, 100, 103, 107, 110, 113, 116, 121, 124, 127, 130, 135, 138], "structure_before_relaxing_A": {"symbols": ["O", "O", "O", "O", "O", "O", "O", "O", "O", "O", "O", "O", "O", "O", "O", "O", "O", "O", "O", "O", "O", "O", "O", "O", "O", "O", "O", "O", "O", "O", "O", "O", "O", "O", "O", "O", "O", "O", "O", "O", "O", "O", "Al", "Al", "Al", "Al", "Al", "Al", "Al", "Ga", "Ga", "Ga", "Ga", "Ga", "Ga", "Ga", "Ga", "Ga", "Ga", "Ga", "Ga", "Ga", "Ga", "Ga", "Ga", "Ga", "Ga", "Ga", "Ga", "Ga", "O", "O", "O", "O", "O", "O", "O", "O", "O", "O", "O", "O", "O", "O", "O", "O", "O", "O", "O", "O", "O", "O", "O", "O", "O", "O", "O", "O", "O", "O", "O", "O", "O", "O", "O", "O", "O", "O", "O", "O", "O", "O", "Al", "Al", "Al", "Al", "Al", "Al", "Al", "Al", "Al", "Al", "Al", "Al", "Al", "Al", "Al", "Al", "Al", "Al", "Al", "Al", "Al", "Ga", "Ga", "Ga", "Ga", "Ga", "Ga", "Ga"], "cell": [[5.785, 0.0, 0.0], [-2.9179, 11.843862, 0.0], [0.0, 0.0, 20.617222]], "positions": [[0.152193, 1.979508, 0.0], [0.152193, 1.979508, 2.989032], [0.152193, 1.979508, 5.978064], [0.152193, 1.979508, 8.967096], [2.778558, 2.12522, 2.989032], [2.778558, 2.12522, 5.978064], [2.778558, 2.12522, 8.967096], [0.030996, 5.92335, 0.0], [0.030996, 5.92335, 2.989032], [0.030996, 5.92335, 5.978064], [0.030996, 5.92335, 8.967096], [2.836104, 5.920512, 2.989032], [2.836104, 5.920512, 5.978064], [2.836104, 5.920512, 8.967096], [0.088542, 9.718642, 0.0], [0.088542, 9.718642, 2.989032], [0.088542, 9.718642, 5.978064], [0.088542, 9.718642, 8.967096], [2.714907, 9.864354, 2.989032], [2.714907, 9.864354, 5.978064], [2.714907, 9.864354, 8.967096], [4.281915, 0.030832, 1.494516], [4.281915, 0.030832, 4.483548], [4.281915, 0.030832, 7.47258], [1.605252, 3.912021, 1.494516], [1.605252, 3.912021, 4.483548], [1.605252, 3.912021, 7.47258], [1.605252, 3.912021, 10.461612], [4.128713, 4.018501, 1.494516], [4.128713, 4.018501, 4.483548], [4.128713, 4.018501, 7.47258], [-1.261614, 7.825361, 1.494516], [-1.261614, 7.825361, 4.483548], [-1.261614, 7.825361, 7.47258], [-1.261614, 7.825361, 10.461612], [1.261847, 7.931841, 1.494516], [1.261847, 7.931841, 4.483548], [1.261847, 7.931841, 7.47258], [-1.414815, 11.81303, 1.494516], [-1.414815, 11.81303, 4.483548], [-1.414815, 11.81303, 7.47258], [-1.414815, 11.81303, 10.461612], [2.965813, 4.067209, 0.0], [2.965813, 4.067209, 2.989032], [2.965813, 4.067209, 5.978064], [2.965813, 4.067209, 8.967096], [-0.098713, 7.776653, 2.989032], [-0.098713, 7.776653, 5.978064], [-0.098713, 7.776653, 8.967096], [1.376151, 1.913917, 1.494516], [1.376151, 1.913917, 4.483548], [1.376151, 1.913917, 7.47258], [1.490949, 9.929945, 1.494516], [1.490949, 9.929945, 4.483548], [1.490949, 9.929945, 7.47258], [1.490949, 9.929945, 10.461612], [4.333985, 1.092987, 0.0], [4.333985, 1.092987, 2.989032], [4.333985, 1.092987, 5.978064], [4.333985, 1.092987, 8.967096], [-1.466885, 10.750875, 2.989032], [-1.466885, 10.750875, 5.978064], [-1.466885, 10.750875, 8.967096], [-0.019395, 4.859191, 1.494516], [-0.019395, 4.859191, 4.483548], [-0.019395, 4.859191, 7.47258], [2.886494, 6.98467, 1.494516], [2.886494, 6.98467, 4.483548], [2.886494, 6.98467, 7.47258], [2.886494, 6.98467, 10.461612], [0.175002, 1.84251, 11.912414], [0.175002, 1.84251, 14.814017], [0.175002, 1.84251, 17.71562], [2.777699, 2.022814, 11.912414], [2.777699, 2.022814, 14.814017], [2.777699, 2.022814, 17.71562], [2.777699, 2.022814, 0.0], [0.048805, 5.952082, 11.912414], [0.048805, 5.952082, 14.814017], [0.048805, 5.952082, 17.71562], [2.818295, 5.89178, 11.912414], [2.818295, 5.89178, 14.814017], [2.818295, 5.89178, 17.71562], [2.818295, 5.89178, 0.0], [0.089401, 9.821048, 11.912414], [0.089401, 9.821048, 14.814017], [0.089401, 9.821048, 17.71562], [2.692097, 10.001352, 11.912414], [2.692097, 10.001352, 14.814017], [2.692097, 10.001352, 17.71562], [2.692097, 10.001352, 0.0], [4.277835, 0.074882, 10.461612], [4.277835, 0.074882, 13.363215], [4.277835, 0.074882, 16.264818], [4.277835, 0.074882, 19.166421], [1.574826, 3.801081, 13.363215], [1.574826, 3.801081, 16.264818], [1.574826, 3.801081, 19.166421], [4.132755, 3.970047, 10.461612], [4.132755, 3.970047, 13.363215], [4.132755, 3.970047, 16.264818], [4.132755, 3.970047, 19.166421], [-1.265655, 7.873815, 13.363215], [-1.265655, 7.873815, 16.264818], [-1.265655, 7.873815, 19.166421], [1.292273, 8.04278, 10.461612], [1.292273, 8.04278, 13.363215], [1.292273, 8.04278, 16.264818], [1.292273, 8.04278, 19.166421], [-1.410736, 11.768979, 13.363215], [-1.410736, 11.768979, 16.264818], [-1.410736, 11.768979, 19.166421], [2.936151, 3.99845, 11.912414], [2.936151, 3.99845, 14.814017], [2.936151, 3.99845, 17.71562], [-0.069051, 7.845412, 11.912414], [-0.069051, 7.845412, 14.814017], [-0.069051, 7.845412, 17.71562], [-0.069051, 7.845412, 0.0], [1.380597, 1.820543, 10.461612], [1.380597, 1.820543, 13.363215], [1.380597, 1.820543, 16.264818], [1.380597, 1.820543, 19.166421], [1.486503, 10.023319, 13.363215], [1.486503, 10.023319, 16.264818], [1.486503, 10.023319, 19.166421], [4.346785, 1.074094, 11.912414], [4.346785, 1.074094, 14.814017], [4.346785, 1.074094, 17.71562], [-1.479686, 10.769768, 11.912414], [-1.479686, 10.769768, 14.814017], [-1.479686, 10.769768, 17.71562], [-1.479686, 10.769768, 0.0], [-0.017285, 4.833594, 10.461612], [-0.017285, 4.833594, 13.363215], [-0.017285, 4.833594, 16.264818], [-0.017285, 4.833594, 19.166421], [2.884384, 7.010268, 13.363215], [2.884384, 7.010268, 16.264818], [2.884384, 7.010268, 19.166421]]}, "structure_after_relaxing_A": {"symbols": ["O", "O", "O", "O", "O", "O", "O", "O", "O", "O", "O", "O", "O", "O", "O", "O", "O", "O", "O", "O", "O", "O", "O", "O", "O", "O", "O", "O", "O", "O", "O", "O", "O", "O", "O", "O", "O", "O", "O", "O", "O", "O", "Al", "Al", "Al", "Al", "Al", "Al", "Al", "Ga", "Ga", "Ga", "Ga", "Ga", "Ga", "Ga", "Ga", "Ga", "Ga", "Ga", "Ga", "Ga", "Ga", "Ga", "Ga", "Ga", "Ga", "Ga", "Ga", "Ga", "O", "O", "O", "O", "O", "O", "O", "O", "O", "O", "O", "O", "O", "O", "O", "O", "O", "O", "O", "O", "O", "O", "O", "O", "O", "O", "O", "O", "O", "O", "O", "O", "O", "O", "O", "O", "O", "O", "O", "O", "O", "O", "Al", "Al", "Al", "Al", "Al", "Al", "Al", "Al", "Al", "Al", "Al", "Al", "Al", "Al", "Al", "Al", "Al", "Al", "Al", "Al", "Al", "Ga", "Ga", "Ga", "Ga", "Ga", "Ga", "Ga"], "cell": [[5.785, 0.0, 0.0], [-2.9179, 11.843862, 0.0], [0.0, 0.0, 20.617222]], "positions": [[0.184707, 1.932635, -0.043748], [0.160222, 1.966651, 2.980217], [0.152193, 1.979508, 5.978064], [0.197626, 1.940495, 9.025306], [2.772426, 2.117123, 2.987869], [2.778558, 2.12522, 5.978064], [2.757989, 2.099969, 9.001152], [0.039066, 5.943602, 0.030263], [0.033102, 5.932588, 2.993988], [0.030996, 5.92335, 5.978064], [0.035431, 5.927091, 8.954853], [2.833246, 5.916263, 2.993001], [2.836104, 5.920512, 5.978064], [2.826662, 5.903821, 8.951683], [0.065293, 9.787286, -0.0175], [0.093191, 9.725673, 2.99365], [0.088542, 9.718642, 5.978064], [0.095735, 9.740427, 8.95823], [2.713891, 9.871724, 2.983836], [2.714907, 9.864354, 5.978064], [2.719741, 9.895283, 8.970018], [4.276651, 0.047957, 1.50215], [4.281915, 0.030832, 4.483548], [4.290859, 0.048333, 7.482124], [1.599697, 3.895489, 1.499345], [1.605252, 3.912021, 4.483548], [1.601262, 3.901971, 7.474976], [1.582785, 3.832599, 10.452702], [4.131273, 4.000324, 1.50821], [4.128713, 4.018501, 4.483548], [4.130435, 4.000252, 7.47024], [-1.265148, 7.847372, 1.509961], [-1.261614, 7.825361, 4.483548], [-1.262934, 7.826636, 7.466211], [-1.26616, 7.847907, 10.426345], [1.269562, 7.961785, 1.487533], [1.261847, 7.931841, 4.483548], [1.264008, 7.937714, 7.4733], [-1.42255, 11.763765, 1.445267], [-1.414815, 11.81303, 4.483548], [-1.40881, 11.815331, 7.468503], [-1.406854, 11.819152, 10.492379], [2.947226, 4.040151, 0.030992], [2.959541, 4.057425, 2.993268], [2.965813, 4.067209, 5.978064], [2.952592, 4.040591, 8.954205], [-0.097168, 7.793303, 2.997743], [-0.098713, 7.776653, 5.978064], [-0.091512, 7.794113, 8.949474], [1.372423, 1.87572, 1.479104], [1.376151, 1.913917, 4.483548], [1.37061, 1.904256, 7.48603], [1.505873, 9.959485, 1.472379], [1.490949, 9.929945, 4.483548], [1.493819, 9.946102, 7.476691], [1.504764, 9.982766, 10.468508], [4.341795, 1.086946, -0.005322], [4.333496, 1.098514, 2.99595], [4.333985, 1.092987, 5.978064], [4.347119, 1.111495, 8.979707], [-1.463765, 10.754998, 2.979509], [-1.466885, 10.750875, 5.978064], [-1.457347, 10.7783, 8.980018], [-0.020709, 4.858123, 1.509347], [-0.019395, 4.859191, 4.483548], [-0.02295, 4.85623, 7.467132], [2.887756, 6.991433, 1.510683], [2.886494, 6.98467, 4.483548], [2.88531, 6.986224, 7.468525], [2.887453, 6.988486, 10.427738], [0.17885, 1.872344, 11.917269], [0.175002, 1.84251, 14.814017], [0.174789, 1.847926, 17.711077], [2.78548, 2.045924, 11.903595], [2.777699, 2.022814, 14.814017], [2.781286, 2.028624, 17.721419], [2.756735, 2.089436, -0.018574], [0.041213, 5.937345, 11.896753], [0.048805, 5.952082, 14.814017], [0.046714, 5.948715, 17.720181], [2.821269, 5.894823, 11.89943], [2.818295, 5.89178, 14.814017], [2.819611, 5.9007, 17.7216], [2.825237, 5.910241, 0.030171], [0.066553, 9.797303, 11.942783], [0.089401, 9.821048, 14.814017], [0.08476, 9.811786, 17.715292], [2.732752, 9.976261, 11.967701], [2.692097, 10.001352, 14.814017], [2.698643, 9.987928, 17.706439], [2.720229, 9.966846, -0.044406], [4.284161, 0.079852, 10.490654], [4.280914, 0.078253, 13.359465], [4.277835, 0.074882, 16.264818], [4.271411, 0.026674, 19.11792], [1.577483, 3.806128, 13.364969], [1.574826, 3.801081, 16.264818], [1.580868, 3.829366, 19.158852], [4.128243, 3.99443, 10.426709], [4.132316, 3.972089, 13.35669], [4.132755, 3.970047, 16.264818], [4.129306, 3.99272, 19.182308], [-1.264124, 7.855469, 13.359753], [-1.265655, 7.873815, 16.264818], [-1.263382, 7.855295, 19.180648], [1.271921, 7.966102, 10.447752], [1.289739, 8.035292, 13.363116], [1.292273, 8.04278, 16.264818], [1.288369, 8.03, 19.171967], [-1.403015, 11.785651, 13.371629], [-1.410736, 11.768979, 16.264818], [-1.411485, 11.784213, 19.172516], [2.943551, 4.017334, 11.896094], [2.936151, 3.99845, 14.814017], [2.938183, 4.016727, 17.724012], [-0.083002, 7.819261, 11.898613], [-0.069051, 7.845412, 14.814017], [-0.074543, 7.835156, 17.720561], [-0.087498, 7.819117, 0.03083], [1.394412, 1.874148, 10.473564], [1.38249, 1.836029, 13.369344], [1.380597, 1.820543, 16.264818], [1.394049, 1.849924, 19.144469], [1.484117, 10.013493, 13.377262], [1.486503, 10.023319, 16.264818], [1.483299, 9.98797, 19.149084], [4.35447, 1.099482, 11.922973], [4.346785, 1.074094, 14.814017], [4.348744, 1.077358, 17.707927], [-1.46592, 10.785602, 11.924663], [-1.479686, 10.769768, 14.814017], [-1.479712, 10.772498, 17.720059], [-1.472013, 10.762809, -0.006555], [-0.015752, 4.836875, 10.428614], [-0.017072, 4.834978, 13.358491], [-0.017285, 4.833594, 16.264818], [-0.015866, 4.840553, 19.182978], [2.880722, 7.006939, 13.357188], [2.884384, 7.010268, 16.264818], [2.882385, 7.010079, 19.181968]]}}, "run_times": ["r²SCAN relaxation of a strained layer in the DFT code, 2 runs (20 atoms): 22 to 49 s each on 16 vCPUs (AMD EPYC, Intel Xeon).", "r²SCAN bands and permittivity of a strained layer in the DFT code, 2 runs (20 atoms): 80 to 95 s each on 16 vCPUs (AMD EPYC).", "r²SCAN, HSE06, dielectric-dependent hybrid and spin–orbit levels of a strained layer in the DFT code, 2 runs (20 atoms): 81 to 129 s each on 16 vCPUs (AMD EPYC).", "r²SCAN relaxation of the superlattice (140 atoms): 127 s on 16 vCPUs (AMD EPYC)."]}